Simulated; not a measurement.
{"formula": "KLi2LaBr6", "space_group": "R3", "property": "relaxed structure and formation energy", "method": {"name": "r²SCAN+rVV10", "program": "dft"}, "notes": ["A learned potential took the relaxation's first steps, and DFT finished it. No distortion of lower symmetry was looked for, except any that an order of spins or orbitals brings, so the crystal may be unstable against one.", "The hull is built from a list of measured and predicted phases of these elements, in the same method. Most of those were relaxed by a learned potential and then loosely by DFT, which in a few left the potential's cell as it was.", "A label such as Li1 counts that element's sites, in the structure's order.", "The formation energy is relative to bcc K, bcc Li, double hcp La and solid Br₂.", "Our list of phases has no other structure of this formula, so none was compared.", "The gap of a halide in r²SCAN+rVV10 is typically 25 to 35% too narrow, by our tests."], "values": {"formation_energy_eV_per_atom": -1.961, "energy_above_hull_meV_per_atom": 65, "cohesive_energy_eV_per_atom": 3.69, "band_gap_eV": 4.17, "gap_is_direct": true, "least_direct_gap_eV": 4.17, "density_g_per_cm3": 3.79, "volume_Å3_per_atom": 29.4, "magnetic_order": "none", "dimensions_of_bonding": 3, "is_polar": true, "nearest_neighbours_Å": {"Li–Br": 2.67, "La–Br": 2.96, "K–Br": 3.15}, "neighbours": {"K": "6 Br (3 at 3.15 and 3 at 3.36 Å)", "Li1": "6 Br (3 at 2.67 and 3 at 2.84 Å) [LiBr₆ octahedron, angles 85 to 94°]", "Li2": "6 Br (3 at 2.70 and 3 at 2.82 Å) [LiBr₆ octahedron, angles 83 to 95°]", "La": "6 Br at 2.96 Å [LaBr₆ octahedron, angles 78 to 107°]", "Br1": "2 Li at 2.70 and 2.84 Å, 1 La at 2.96 Å and 1 K at 3.36 Å", "Br2": "2 Li at 2.67 and 2.82 Å, 1 La at 2.96 Å and 1 K at 3.15 Å"}, "shortest_distances_of_other_pairs_Å": {"Li–La": 3.84}, "lowest_mixture_of_other_formulas": [{"formula": "LiBr", "space_group": "Fm-3m", "share_of_atoms": 0.4, "formation_energy_eV_per_atom": -1.736, "structure_is_from": "the Materials Project"}, {"formula": "K2LaBr5", "space_group": "Pnma", "share_of_atoms": 0.4, "formation_energy_eV_per_atom": -2.177, "structure_is_from": "the Materials Project"}, {"formula": "LaBr3", "space_group": "P6_3/m", "share_of_atoms": 0.2, "formation_energy_eV_per_atom": -2.301, "structure_is_from": "the Materials Project"}], "energy_above_that_mixture_meV_per_atom": 65}, "structure": {"cell": {"a": 7.303, "c": 19.095}, "sites": [["K", "3a", 0, 0, 0], ["Li", "3a", 0, 0, 0.2156], ["Li", "3a", 0, 0, 0.7211], ["La", "3a", 0, 0, 0.5202], ["Br", "9b", -0.0008, 0.3743, 0.4617], ["Br", "9b", 0.087, 0.7485, 0.2929]], "relaxed_in": "r²SCAN+rVV10", "before_relaxation": {"source": "a calculated one from the Alexandria database", "space_group": "R3", "cell": {"a": 7.409, "c": 19.938}, "sites": [["K", "3a", 0, 0, 0], ["Li", "3a", 0, 0, 0.2107], ["Li", "3a", 0, 0, 0.7183], ["La", "3a", 0, 0, 0.517], ["Br", "9b", 0.0012, 0.3637, 0.4545], ["Br", "9b", 0.0845, 0.7447, 0.2839]]}}, "notes_on_the_results": {"notes": ["Through its 6 Br, Li1 shares edges with 3 La, and corners with 6 Li (Li–Br–Li 141 to 154°). Through its 6 Br, Li2 shares a face with 1 La, and corners with 6 Li (Li–Br–Li 141 to 154°) and 3 La. Through its 6 Br, La shares a face with 1 Li, edges with 3 Li, and corners with 3 Li. That count leaves out K.", "No moments survive from a start with parallel spins.", "The band gap is direct, at Γ."], "on_the_method": {"known_error": "On compounds with a large volume per atom in our tests, it missed measured formation enthalpies by 0.06 eV per atom and volumes by 1.7% on average. Its competing phases and elements may have used any of our builds. Put on one zero, their energies agreed within 0.13 meV per atom in nine of ten, but about one magnetic run in fifty ended in another state."}}, "run_times": {"relaxation_and_ground_state": ["The learned potential PET-MAD, first guess at the structure, which DFT may not use (10 atoms): 13 s on 4 vCPUs (Intel Xeon).", "r²SCAN+rVV10 single point, 2 runs (10 atoms): 14 s (5×5×5 k-mesh) and 15 s (3×3×3 k-mesh, spin-polarised) on 4 vCPUs (Intel Xeon).", "r²SCAN+rVV10 relaxation (10 atoms, 3×3×3 k-mesh, 6 steps): 20 s on 4 vCPUs (Intel Xeon).", "r²SCAN+rVV10 single point with band energies (10 atoms, 50 k-points, bands at 40 k-points): 5 s on 16 vCPUs (Intel Xeon).", "r²SCAN+rVV10 single point with band energies (10 atoms, 50 k-points, bands at 6 k-points): 12 s on 4 vCPUs (Intel Xeon).", "Together these used 6.3 vCPU-minutes."]}}